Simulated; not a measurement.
{"material": "amorphous SiO₂/largely crystalline HfO₂ with an oxide layer of 50% Ga and 50% In, at 10.9×10¹⁴ cations/cm²", "family": "thinner and thicker dipole layers between amorphous silica and largely crystalline hafnia", "design": {"dopant": "In", "codopant": "Ga", "share": 50, "cations": 12}, "added_cations_1e14_per_cm2": {"Ga": 5.44, "In": 5.44}, "method": "Learned potentials made this structure. NEP89 quenched the two films, and PET-MAD relaxed them, and then, with every mass set to 25 u, melted the middle of the stack at 5000 K, held it at 3200 K for 4.5 ps, cooled it to 1400 K in 9 ps and then to 100 K, and relaxed it. r²SCAN at 500 eV (PAW, Γ point, dipole correction) then relaxed it for up to 12 steps, towards 0.12 eV/Å. Atoms tagged 0 stayed where the potentials put them, and those tagged 2 moved as one body. The undoped stacks' and crystalline oxides' values were calculated beforehand in the DFT code, with the same PAW files. A threshold shift is the vacuum step of a blank, which is the same stack with a layer of HfO₂, less this stack's. The blank's layer has as many cations as this one. What HSE06 adds to the blank is taken from a blank with eight. No cell was tested for whether bonds still join the silica to the hafnia.", "check_against_measurements": "At this dose the method failed its check. With La, Al and Y, mean shifts from the blank were 0.37 V off, where predicting no shift gives 0.29, though the three came out in the measured order. From the stack with no layer, which wasn't the check's zero, they were 0.20 V off. The measured values were interpolated or scaled from other doses, and the other elements and quantities are unchecked at this one. No measured shift was compared for Ga. No measured shift was compared for In.", "limits": "There is no silicon channel, gate metal or fixed charge, and the layer was put at the interface by hand. The potentials have no explicit long-range electrostatics. PET-MAD's energies favour large dipoles more than r²SCAN's do, so it probably exaggerates differences between layers. The slab's free faces can set its gap. The melt's height is fixed by an assumed volume for each oxide, which the added thickness mostly repeats.", "note": "This is one small glass. Its step scatters from glass to glass by 0.6 to 1.2 V, depending on the layer, so only the mean of many is a prediction. A state's shares are as the DFT code divides it among the atoms, and another division would give other shares.", "zero_of_the_shifts": "The blank only adds HfO₂ to HfO₂, which should shift nothing, yet its vacuum step lies 0.41 ± 0.05 V from that of the stack with no layer, for an unknown cause. So the zero of these shifts is unsure by about that much, and those from the blank were mostly more negative than the measured ones. This layer's mean shift is negative from the blank and positive from the stack with no layer, so the calculation doesn't show which way it moves a threshold.", "threshold_shift_of_all_cells_V": {"mean": -0.045, "standard_error": 0.074, "cells": 126, "mean_from_the_stack_with_no_layer": 0.359}, "r2SCAN": {"vacuum_step_hafnia_less_silica_eV": -2.523, "slab_gap_eV": 0.588, "highest_filled_state_shares": {"O": 0.94, "Si": 0.06, "Hf": 0.0, "Ga": 0.0, "In": 0.0}, "lowest_empty_state_shares": {"O": 0.52, "Si": 0.04, "Hf": 0.01, "Ga": 0.06, "In": 0.37}, "threshold_shift_V": 0.585, "largest_force_left_eV_per_angstrom": 0.073, "dopants": {"Ga": {"effective_coordination_number": 4.02, "oxygen_bond_angstrom": 1.868, "share_of_its_oxygens_on_Si": 0.45, "share_of_its_oxygens_on_Hf": 0.5}, "In": {"effective_coordination_number": 5.17, "oxygen_bond_angstrom": 2.154, "share_of_its_oxygens_on_Si": 0.31, "share_of_its_oxygens_on_Hf": 0.69}}, "Si_O_Si_bridges": 40, "oxygens_on_one_Si": 16, "O_O_bonds": 0}, "structure_from_the_learned_potentials": {"cell_angstrom": [10.5, 10.5, 30.0], "elements": "O O Si O O O O Si O O O Si O O O Si O Si Si O O O O O O O Si O Si Si O O O Si O O Si O Si O Si O O O O Si O O Si O Si O O O O Si O O Si O O Si Si O O Si Si O Si Si O O O Hf O Hf O Hf Hf Hf Hf Hf O O O O O Hf O O O O O O O Hf O Hf O Hf O Hf O O Hf O Hf O Hf O O O Hf O O O O Hf O O O O O Hf O Hf Hf O O O Hf O Hf O O O O Hf O Hf O O O O O O Ga O In In O O In O O O O In Ga Ga O Ga O O O O O O O O In Ga In Ga", "tags": "011101100111100111110100110110010101000001100110000011000111101100001101111222121222221211121211222122211122121111222122121211211211111122222121111111111111111111111111111111", "positions_angstrom": [[8.967, 6.445, 8.481], [2.13, 10.14, 15.061], [3.048, 3.696, 12.03], [5.064, 6.831, 10.015], [9.405, 0.626, 8.367], [3.001, 1.76, 16.332], [9.334, 5.07, 10.684], [9.169, 3.607, 6.612], [5.308, 5.463, 5.653], [4.543, 3.189, 11.706], [10.417, 8.759, 14.084], [6.251, 6.629, 11.098], [2.468, 7.725, 11.475], [7.286, 8.563, 8.244], [1.901, 3.538, 7.894], [0.928, 10.112, 13.951], [7.266, 0.395, 9.92], [2.069, 4.326, 9.301], [8.84, 0.105, 9.766], [2.747, 9.772, 10.091], [4.008, 9.13, 7.733], [3.651, 4.727, 9.433], [6.119, 5.39, 8.086], [0.86, 5.498, 9.154], [7.103, 2.816, 12.314], [1.708, 9.382, 18.875], [3.455, 10.267, 8.729], [6.429, 5.03, 11.257], [2.85, 9.306, 11.624], [6.698, 5.622, 6.534], [3.082, 10.198, 5.571], [9.542, 0.408, 11.222], [2.336, 0.606, 7.905], [3.455, 0.232, 15.818], [7.866, 4.524, 6.186], [10.333, 0.799, 14.13], [9.377, 0.523, 6.74], [7.292, 7.122, 6.178], [1.704, 3.716, 6.291], [3.676, 7.601, 5.438], [1.979, 0.696, 6.31], [1.612, 9.992, 12.483], [7.458, 9.868, 12.767], [3.804, 6.419, 7.618], [4.608, 0.813, 9.252], [3.238, 6.482, 15.199], [6.546, 1.294, 7.478], [8.884, 2.026, 6.287], [8.414, 7.812, 9.155], [9.402, 3.874, 8.197], [4.685, 5.792, 8.809], [0.396, 0.261, 6.162], [1.975, 3.53, 10.764], [2.635, 2.96, 13.431], [2.661, 4.949, 5.728], [9.754, 5.168, 9.102], [0.123, 4.007, 5.929], [9.391, 4.241, 13.201], [6.062, 3.435, 11.211], [3.152, 5.299, 12.329], [7.592, 7.376, 10.512], [7.172, 8.71, 6.61], [9.645, 5.484, 12.239], [6.272, 2.769, 9.781], [8.358, 9.813, 6.241], [4.127, 9.036, 6.117], [3.829, 6.07, 6.035], [2.122, 2.226, 5.734], [2.17, 6.559, 12.514], [6.154, 1.311, 8.98], [5.762, 9.239, 5.944], [9.366, 8.947, 9.838], [7.067, 1.209, 17.045], [5.805, 5.212, 16.558], [7.39, 1.303, 20.092], [3.692, 9.224, 23.028], [0.191, 5.343, 24.507], [1.939, 1.388, 24.131], [7.105, 7.836, 19.104], [7.188, 3.98, 23.038], [5.472, 5.39, 20.431], [1.941, 6.64, 24.136], [8.93, 5.39, 22.556], [7.192, 7.788, 24.562], [8.928, 0.14, 22.544], [0.19, 7.786, 24.558], [6.023, 9.543, 18.539], [0.19, 3.977, 23.033], [10.382, 4.685, 17.166], [8.603, 6.713, 15.547], [7.116, 9.356, 20.912], [5.443, 8.11, 22.747], [8.416, 9.63, 16.159], [1.939, 5.389, 22.552], [10.468, 6.645, 20.581], [1.802, 0.23, 20.336], [7.188, 2.535, 24.56], [7.19, 9.226, 23.028], [8.937, 2.864, 22.744], [8.88, 5.264, 20.415], [8.939, 8.11, 22.744], [0.189, 9.225, 23.029], [7.185, 0.093, 24.502], [0.249, 4.077, 20.817], [0.106, 8.046, 19.197], [1.98, 6.814, 18.987], [8.936, 1.389, 24.13], [5.438, 2.863, 22.746], [3.731, 2.899, 18.217], [5.442, 5.392, 22.554], [3.729, 9.903, 20.667], [5.061, 1.732, 19.092], [0.313, 2.925, 18.837], [4.764, 6.178, 15.055], [3.692, 0.09, 24.501], [1.942, 2.86, 22.741], [0.19, 2.533, 24.553], [8.905, 0.081, 20.458], [5.437, 0.14, 22.542], [3.691, 7.785, 24.558], [7.225, 6.585, 20.623], [1.94, 8.11, 22.744], [3.708, 4.428, 20.864], [5.442, 6.639, 24.14], [6.407, 6.908, 17.43], [6.25, 9.987, 16.489], [5.438, 1.386, 24.131], [7.075, 4.14, 20.905], [0.227, 7.58, 17.087], [0.182, 0.092, 24.5], [5.62, 0.157, 20.271], [5.328, 4.366, 18.587], [1.462, 5.848, 17.236], [2.093, 4.224, 18.394], [2.979, 7.202, 16.627], [10.452, 1.323, 20.135], [7.187, 5.343, 24.518], [8.939, 6.64, 24.14], [3.687, 2.532, 24.56], [3.69, 3.977, 23.035], [1.937, 0.138, 22.548], [0.197, 9.393, 20.917], [3.69, 5.342, 24.51], [4.92, 7.208, 19.627], [2.316, 5.074, 15.472], [8.702, 6.751, 12.8], [5.751, 9.165, 13.231], [4.401, 3.724, 16.36], [9.076, 1.139, 16.042], [9.081, 8.714, 12.189], [7.497, 4.202, 16.93], [0.642, 6.083, 12.347], [1.858, 5.4, 20.488], [4.262, 9.587, 12.333], [8.918, 3.658, 19.133], [6.783, 5.063, 14.568], [4.9, 0.256, 15.026], [7.082, 2.758, 18.575], [9.578, 8.258, 15.766], [3.078, 3.296, 15.135], [2.489, 7.213, 13.976], [7.764, 3.755, 13.866], [4.025, 9.84, 17.069], [8.869, 9.12, 19.023], [6.051, 7.311, 12.57], [8.016, 2.113, 14.584], [2.288, 1.862, 19.265], [6.345, 8.478, 14.861], [8.792, 6.508, 18.643], [10.379, 1.788, 17.371], [3.548, 8.327, 18.487], [8.774, 5.538, 17.035], [8.494, 1.222, 12.795], [7.133, 6.851, 14.218]]}, "structure_after_r2SCAN": {"cell_angstrom": [10.5, 10.5, 30.0], "elements": "O O Si O O O O Si O O O Si O O O Si O Si Si O O O O O O O Si O Si Si O O O Si O O Si O Si O Si O O O O Si O O Si O Si O O O O Si O O Si O O Si Si O O Si Si O Si Si O O O Hf O Hf O Hf Hf Hf Hf Hf O O O O O Hf O O O O O O O Hf O Hf O Hf O Hf O O Hf O Hf O Hf O O O Hf O O O O Hf O O O O O Hf O Hf Hf O O O Hf O Hf O O O O Hf O Hf O O O O O O Ga O In In O O In O O O O In Ga Ga O Ga O O O O O O O O In Ga In Ga", "tags": "011101100111100111110100110110010101000001100110000011000111101100001101111222121222221211121211222122211122121111222122121211211211111122222121111111111111111111111111111111", "positions_angstrom": [[8.967, 6.445, 8.481], [1.952, 9.934, 14.932], [2.977, 3.565, 11.94], [5.048, 6.886, 9.957], [9.405, 0.626, 8.367], [2.747, 1.542, 16.228], [9.278, 5.005, 10.655], [9.169, 3.607, 6.612], [5.308, 5.463, 5.653], [4.504, 3.151, 11.634], [10.265, 8.563, 13.974], [6.222, 6.587, 11.016], [2.486, 7.58, 11.362], [7.286, 8.563, 8.244], [1.901, 3.538, 7.894], [0.758, 9.926, 13.828], [7.26, 0.4, 9.962], [2.061, 4.325, 9.282], [8.831, 0.102, 9.751], [2.711, 9.719, 10.046], [4.008, 9.13, 7.733], [3.634, 4.751, 9.455], [6.119, 5.39, 8.086], [0.86, 5.498, 9.154], [7.069, 2.791, 12.164], [1.414, 9.078, 18.622], [3.455, 10.267, 8.729], [6.367, 4.991, 11.111], [2.756, 9.18, 11.547], [6.698, 5.622, 6.534], [3.082, 10.198, 5.571], [9.535, 0.41, 11.188], [2.336, 0.606, 7.905], [3.243, 0.034, 15.705], [7.866, 4.524, 6.186], [10.159, 0.6, 13.999], [9.377, 0.523, 6.74], [7.292, 7.122, 6.178], [1.704, 3.716, 6.291], [3.676, 7.601, 5.438], [1.979, 0.696, 6.31], [1.447, 9.763, 12.369], [7.351, 9.713, 12.705], [3.804, 6.419, 7.618], [4.608, 0.813, 9.252], [3.071, 6.265, 15.039], [6.607, 1.121, 7.462], [8.884, 2.026, 6.287], [8.414, 7.812, 9.155], [9.402, 3.874, 8.197], [4.685, 5.792, 8.809], [0.396, 0.261, 6.162], [1.93, 3.437, 10.669], [2.538, 2.721, 13.266], [2.661, 4.949, 5.728], [9.754, 5.168, 9.102], [0.123, 4.007, 5.929], [9.358, 4.167, 13.192], [6.006, 3.397, 11.082], [2.975, 5.152, 12.325], [7.579, 7.362, 10.5], [7.172, 8.71, 6.61], [9.546, 5.412, 12.214], [6.233, 2.756, 9.651], [8.358, 9.813, 6.241], [4.127, 9.036, 6.117], [3.829, 6.07, 6.035], [2.122, 2.226, 5.734], [2.062, 6.468, 12.419], [6.16, 1.255, 8.92], [5.762, 9.239, 5.944], [9.36, 8.931, 9.849], [6.897, 0.951, 16.91], [5.598, 4.92, 16.327], [7.11, 0.946, 19.91], [3.413, 8.813, 22.77], [-0.088, 4.932, 24.25], [1.66, 0.977, 23.873], [6.858, 7.49, 18.89], [6.909, 3.569, 22.78], [5.209, 5.048, 20.197], [1.662, 6.229, 23.878], [8.652, 4.979, 22.298], [6.914, 7.377, 24.304], [8.649, -0.272, 22.286], [-0.089, 7.375, 24.3], [5.779, 9.209, 18.336], [-0.089, 3.566, 22.775], [10.168, 4.402, 16.941], [8.39, 6.514, 15.417], [6.848, 8.977, 20.67], [5.164, 7.699, 22.489], [8.223, 9.394, 15.987], [1.66, 4.978, 22.294], [10.218, 6.272, 20.358], [1.516, -0.111, 20.088], [6.909, 2.124, 24.302], [6.911, 8.815, 22.77], [8.658, 2.453, 22.486], [8.632, 4.906, 20.164], [8.66, 7.699, 22.486], [-0.09, 8.814, 22.771], [6.906, -0.318, 24.244], [-0.009, 3.702, 20.593], [-0.15, 7.699, 18.985], [1.735, 6.513, 18.799], [8.657, 0.978, 23.872], [5.159, 2.452, 22.488], [3.481, 2.615, 18.058], [5.162, 4.981, 22.296], [3.448, 9.503, 20.396], [4.786, 1.394, 18.903], [0.089, 2.581, 18.603], [4.579, 5.915, 14.839], [3.413, -0.321, 24.243], [1.663, 2.449, 22.483], [-0.089, 2.122, 24.295], [8.626, -0.279, 20.206], [5.158, -0.271, 22.284], [3.412, 7.374, 24.3], [6.973, 6.202, 20.389], [1.661, 7.699, 22.486], [3.446, 4.024, 20.593], [5.163, 6.228, 23.882], [6.163, 6.598, 17.222], [6.015, 9.768, 16.331], [5.159, 0.975, 23.873], [6.808, 3.752, 20.639], [0.042, 7.286, 16.883], [-0.097, -0.318, 24.243], [5.349, -0.195, 20.041], [5.127, 4.034, 18.384], [1.245, 5.563, 17.014], [1.846, 3.926, 18.183], [2.848, 6.885, 16.515], [10.172, 0.95, 19.86], [6.908, 4.932, 24.26], [8.66, 6.229, 23.882], [3.408, 2.121, 24.302], [3.411, 3.566, 22.777], [1.658, -0.274, 22.29], [-0.082, 9.026, 20.675], [3.411, 4.931, 24.252], [4.672, 6.866, 19.43], [2.099, 4.872, 15.238], [8.544, 6.625, 12.755], [5.636, 9.033, 13.108], [4.146, 3.492, 16.207], [8.864, 0.892, 15.836], [8.991, 8.58, 12.128], [7.284, 3.92, 16.72], [0.503, 6.115, 12.249], [1.6, 5.036, 20.237], [4.121, 9.518, 12.317], [8.692, 3.306, 18.893], [6.626, 4.881, 14.405], [4.702, 0.144, 14.957], [6.823, 2.468, 18.426], [9.392, 8.038, 15.613], [2.853, 3.07, 14.981], [2.34, 7.116, 13.892], [7.713, 3.628, 13.764], [3.786, 9.594, 16.923], [8.605, 8.773, 18.779], [5.938, 7.207, 12.488], [7.839, 1.955, 14.434], [2.035, 1.557, 19.101], [6.112, 8.308, 14.762], [8.558, 6.179, 18.429], [10.252, 1.464, 17.119], [3.308, 8.047, 18.324], [8.56, 5.244, 16.803], [8.289, 1.102, 12.619], [6.944, 6.687, 14.114]]}, "run_times": ["melt and quench of 2 cells with the learned potential PET-MAD, 64 runs (174 atoms): 2,272 to 5,808 s each on 4 vCPUs (AMD EPYC, Intel Xeon).", "r²SCAN relaxation, 127 runs (174 atoms): 98 to 1,355 s each on 16 vCPUs (AMD EPYC, Intel Xeon).", "HSE06 single point, 4 runs (174 atoms): 565 to 763 s each on 16 vCPUs (AMD EPYC)."]}